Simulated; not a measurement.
{"formula": "GaPuO4(OH)2", "space_group": "P-1", "property": "refractive index and optical absorption", "method": {"name": "r²SCAN by independent particles, moved to HSE06's gap, without excitons, local fields, phonons or spin–orbit coupling", "program": "dft", "known_error": "We have no test on magnets, and in our tests on 54 other crystals with direct gaps over 1.2 eV, it missed the refractive index measured below the gap by 3% on average."}, "notes": ["In a magnet one shift for all transitions is crude, and those within an ion's own shell, which colour many such crystals, are missing. With Pu, spin–orbit coupling could lower the edge by anything from almost nothing to about 1.2 eV, and no value from this spectrum is corrected for that. If p, d or f levels of Pu form a band edge, spin–orbit coupling mixes them, which can brighten a weak or forbidden transition, though not one that parity forbids, and can shrink the spread between polarisations. r²SCAN misplaces the f levels of Pu, so the transitions from or to them are unreliable.", "Spin–orbit coupling, which is left out, splits a partly filled f shell, and may change the gap and this spectrum markedly.", "The onsets share the error of HSE06's gap. We have no test on such magnets, and in our tests on four magnetic dioxides of actinides HSE06 missed the measured gap by 0.3 eV on average.", "The remaining notes are on the crystal's structure and ground state.", "A partly filled 5f shell has several states in r²SCAN, and a calculation can end in one that is up to 0.1 eV per atom above the lowest, with another gap and another ranking of the magnetic orders.", "r²SCAN puts the filled 5f levels of plutonium too high and the empty ones too low, so the real gap may be much wider than r²SCAN's, as it was by 1.5 to 2 eV in our tests of three dioxides.", "With spin–orbit coupling a gap in r²SCAN is usually too narrow, so it needn't be nearer the real one than the gap without.", "r²SCAN can choose the wrong magnetic order, or give one to a crystal that really has none."], "caution": "The crystal's structure or ground state is in some doubt; see the notes after the results.", "values": {"refractive_index_at_long_wavelengths": 2.16, "electronic_permittivity": 4.65, "refractive_index_at_589_nm": 2.26, "refractive_index_at_589_nm_by_polarisation": {"at 53° from b": 1.92, "at 18° from a": 2.39, "at 3° from c": 2.44}, "birefringence_at_long_wavelengths": 0.452, "birefringence_at_589_nm": 0.518, "abbe_number": 12, "onset_of_direct_absorption_at_1_per_μm_eV": 3.07, "onset_above_band_gap_eV": 0.21, "onset_of_direct_absorption_at_10_per_μm_eV": 3.49, "direct_absorption_at_589_nm_per_μm": 0, "efficiency_of_an_ideal_solar_cell_0.5_μm_thick_by_direct_absorption_percent": 4.0}, "structure": {"cell": {"a": 4.94, "b": 5.015, "c": 5.428, "alpha": 62.64, "beta": 89.65, "gamma": 64.63}, "sites": [["Ga", "1a", 0, 0, 0], ["Pu", "1f", 0.5, 0, 0.5], ["O", "2i", 0.0779, 0.5439, 0.2288], ["O", "2i", 0.2576, 0.8604, 0.7428], ["O", "2i", 0.3754, 0.8803, 0.2562], ["H", "2i", 0.1094, 0.4725, 0.7836]], "relaxed_in": "r²SCAN", "starting_structure": "a calculated one from the Alexandria database"}, "ground_state": {"method": "r²SCAN", "program": "dft", "energy_above_hull_meV_per_atom": 112, "magnetic_order": "antiferromagnetic"}, "notes_on_the_results": {"notes": ["Every transition is moved up by 1.25 eV, which makes the least direct gap 2.88 eV, as in HSE06. The band gap in HSE06 is 2.85 eV, and without phonons nothing is absorbed between the two.", "The transition across r²SCAN's least direct gap is forbidden or nearly so: its Kane energy 2|p|²/m is under 0.01 eV. No transition at that point up to 3.0 eV higher has a mean Kane energy of 1 eV.", "Some polarisation reaches 1 per μm at 3.00 eV, and at 3.26 eV all of them do, a spread of 0.25 eV. The first polarisation lies at 45° from c and the last nearly perpendicular to the bc plane, 85° apart.", "Up to 10 eV, the mean ε₂, smoothed by 0.1 eV, has peaks of 5.0 at 3.9 eV, 4.3 at 6.5 eV and 4.9 at 7.7 eV.", "Sunlight (AM1.5G) offers 2.7 mA/cm² above the band gap of 2.85 eV, of which a film 500 nm thick on a mirror, with no reflection at its front, absorbs 1.7. With only the radiative loss of a perfect absorber with that gap, a film's efficiency would be 4.0%.", "The remaining notes are on the crystal's structure and ground state.", "The ground state's moments on plutonium are the spins alone, without the orbital moments that spin–orbit coupling brings. The real moments on plutonium, and their order, may be quite different, or they may vanish."]}, "run_times": {"this_property": ["HSE06 single point with band energies, 2 runs (20 atoms, 32 k-points, bands at 4 k-points, spin-polarised): 5.6 to 6.7 min each on 16 vCPUs (Intel Xeon).", "PBEsol+U single point, 2 runs (20 atoms, 18 k-points, spin-polarised): 18 to 20 s each on 4 vCPUs (Intel Xeon).", "PBEsol+U search for the lowest filling of the orbitals (20 atoms, 18 k-points, spin-polarised, light settings): 15 s on 4 vCPUs (Intel Xeon).", "r²SCAN single point with independent-particle optics, 2 runs (20 atoms, 192 k-points, spin-polarised): 52 s (1 k-point for the optics, 51 empty bands) and 7.9 min (75 empty bands, k·p interpolation between the k-points) on 16 vCPUs.", "Together these used 5.7 vCPU-hours."]}}